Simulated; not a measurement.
{"material": "amorphous SiO₂/largely crystalline HfO₂ with an oxide layer of Ta", "family": "dipole layers between amorphous silica and largely crystalline hafnia", "design": {"dopant": "Ta", "codopant": null, "share": 50}, "added_cations_1e14_per_cm2": {"Ta": 7.26}, "method": "Learned potentials made this structure. NEP89 quenched the two films, and PET-MAD relaxed them, and then, with every mass set to 25 u, melted the middle of the stack at 5000 K, held it at 3200 K for 4.5 ps, cooled it to 1400 K in 9 ps and then to 100 K, and relaxed it. r²SCAN at 500 eV (PAW, Γ point, dipole correction) then relaxed it for up to 12 steps, towards 0.12 eV/Å. Atoms tagged 0 stayed where the potentials put them, and those tagged 2 moved as one body. The undoped stacks' and crystalline oxides' values were calculated beforehand in the DFT code, with the same PAW files. A threshold shift is the vacuum step of a blank, which is the same stack with a layer of HfO₂, less this stack's.", "check_against_measurements": "This method missed its check: for six elements, differences between mean shifts were 0.32 V off, where 0.25 was allowed and predicting no change gives 0.44. That supports a large change's direction, and not its size. The other quantities are unchecked.", "limits": "There is no silicon channel, gate metal or fixed charge, and the layer was put at the interface by hand. The potentials have no explicit long-range electrostatics. PET-MAD's energies favour large dipoles more than r²SCAN's do, so it probably exaggerates differences between layers. The slab's free faces can set its gap. The melt's height is fixed by an assumed volume for each oxide, which the added thickness mostly repeats.", "note": "This is one small glass. Its step scatters from glass to glass by 0.6 to 1.2 V, depending on the layer, so only the mean of many is a prediction. A state's shares are as the DFT code divides it among the atoms, and another division would give other shares.", "zero_of_the_shifts": "The blank only adds HfO₂ to HfO₂, which should shift nothing, yet its vacuum step lies 0.26 ± 0.05 V from that of the stack with no layer, for an unknown cause. So the zero of these shifts is unsure by about that much, and those from the blank were mostly more negative than the measured ones. This layer's mean shift is negative from the blank and positive from the stack with no layer, so the calculation doesn't show which way it moves a threshold.", "threshold_shift_of_all_cells_V": {"mean": -0.119, "standard_error": 0.067, "cells": 127, "mean_from_the_stack_with_no_layer": 0.142}, "r2SCAN": {"vacuum_step_hafnia_less_silica_eV": -1.64, "slab_gap_eV": 3.77, "highest_filled_state_shares": {"O": 0.94, "Si": 0.0, "Hf": 0.02, "Ta": 0.04}, "lowest_empty_state_shares": {"O": 0.34, "Si": 0.0, "Hf": 0.05, "Ta": 0.61}, "threshold_shift_V": 0.289, "largest_force_left_eV_per_angstrom": 0.196, "dopants": {"Ta": {"effective_coordination_number": 4.88, "oxygen_bond_angstrom": 1.916, "share_of_its_oxygens_on_Si": 0.21, "share_of_its_oxygens_on_Hf": 0.45}}, "Si_O_Si_bridges": 45, "oxygens_on_one_Si": 6, "O_O_bonds": 0}, "structure_from_the_learned_potentials": {"cell_angstrom": [10.5, 10.5, 30.0], "elements": "O O O O Si O O Si O Si O Si O O O O O Si Si O O Si Si Si O Si O O O Si O O O Si Si O O O Si O Si O O Si O Si O O Si O O O O O Si O O O O O O Si O Si Si O O O Si O O Si O O Hf O O O O O Hf O Hf Hf O O O Hf Hf O Hf Hf O O Hf Hf O O O O O O O O O Hf O O Hf Hf O O O O O O O Hf O O O Hf Hf Hf O Hf Hf O O O Hf O O O Hf O O O Hf O Hf O Hf O O Ta O Ta O Ta O Ta O O O O O Ta O O Ta O O O O O O Ta O Ta O O", "tags": "1110101011001110101010100111111101010000011100000000000110011100111100011122121222121121222221111111221212212122121121211121112222122112211121221111111111111111111111111111", "positions_angstrom": [[3.041, 5.749, 12.086], [7.572, 8.136, 9.954], [9.758, 2.434, 12.226], [5.884, 2.443, 5.739], [0.563, 2.858, 11.337], [0.564, 1.267, 5.654], [7.153, 1.521, 12.271], [8.22, 1.629, 8.54], [8.96, 5.989, 9.461], [3.892, 5.257, 10.775], [4.979, 0.571, 7.505], [3.121, 4.092, 7.922], [6.273, 9.569, 11.893], [0.458, 8.85, 10.262], [5.164, 5.975, 13.603], [8.508, 2.124, 5.5], [8.873, 9.077, 11.951], [9.2, 8.319, 6.117], [1.439, 8.004, 9.247], [8.0, 7.351, 5.511], [5.737, 0.918, 10.089], [5.835, 0.018, 8.758], [7.431, 8.427, 11.567], [1.862, 1.843, 9.017], [3.276, 1.653, 5.871], [4.369, 7.75, 9.316], [8.357, 2.176, 10.058], [3.198, 4.879, 9.354], [7.213, 7.028, 12.348], [3.549, 6.143, 13.616], [7.669, 4.085, 12.006], [1.021, 6.448, 9.435], [7.012, 6.582, 7.788], [10.322, 5.843, 10.34], [3.934, 6.487, 6.409], [2.93, 8.278, 9.834], [9.583, 1.3, 7.736], [5.411, 6.386, 5.715], [4.66, 1.943, 6.689], [0.157, 7.94, 5.467], [6.974, 6.236, 6.186], [0.717, 8.79, 13.008], [3.193, 1.82, 9.943], [8.218, 2.574, 11.636], [1.915, 0.639, 7.925], [9.534, 1.0, 6.133], [1.792, 3.168, 8.054], [2.84, 7.321, 5.55], [8.152, 7.243, 8.748], [7.395, 0.229, 8.351], [2.162, 9.77, 5.664], [4.149, 7.168, 7.851], [7.429, 4.682, 5.868], [3.195, 5.057, 6.634], [1.643, 8.293, 6.047], [4.473, 1.284, 12.215], [4.852, 6.545, 10.344], [9.048, 9.944, 5.866], [7.467, 2.858, 7.781], [10.18, 6.777, 11.665], [4.444, 3.784, 11.296], [5.91, 0.658, 11.674], [4.41, 3.12, 7.778], [1.981, 0.748, 6.28], [3.552, 2.399, 11.424], [0.634, 1.85, 10.058], [5.338, 9.028, 9.121], [2.048, 2.744, 12.062], [7.337, 3.072, 6.173], [9.196, 7.953, 7.72], [1.437, 8.235, 7.644], [10.334, 8.402, 11.727], [3.813, 0.92, 17.401], [0.471, 8.634, 20.994], [2.242, 0.533, 24.105], [0.49, 6.932, 24.529], [4.943, 2.092, 15.083], [2.246, 9.78, 22.52], [5.906, 3.41, 18.894], [5.743, 9.787, 22.517], [9.242, 0.535, 24.103], [5.743, 7.26, 22.718], [9.239, 9.671, 20.332], [5.742, 0.537, 24.101], [7.636, 5.873, 20.491], [0.241, 0.51, 20.306], [5.742, 2.01, 22.711], [7.415, 1.978, 19.343], [7.494, 8.374, 23.001], [7.493, 4.492, 24.474], [5.742, 5.787, 24.106], [0.494, 3.12, 23.003], [3.994, 4.491, 24.477], [0.593, 3.454, 20.883], [7.531, 7.292, 18.854], [0.731, 2.107, 19.275], [5.654, 8.657, 18.817], [8.929, 5.676, 18.336], [2.18, 8.416, 18.888], [2.248, 3.539, 18.725], [0.493, 4.49, 24.474], [9.243, 7.255, 22.708], [7.61, 0.553, 20.796], [7.496, 6.934, 24.528], [7.49, 8.482, 20.69], [7.494, 3.124, 23.0], [2.243, 7.253, 22.714], [9.561, 8.173, 18.933], [3.992, 8.372, 23.004], [9.302, 4.716, 20.196], [7.493, 9.742, 24.476], [0.491, 9.739, 24.471], [7.477, 3.39, 20.872], [2.243, 2.003, 22.713], [5.469, 1.023, 19.535], [3.975, 8.863, 20.8], [3.991, 6.933, 24.533], [5.836, 4.818, 20.356], [9.244, 2.006, 22.713], [6.901, 1.801, 17.088], [2.837, 6.154, 17.803], [2.244, 4.793, 20.415], [3.992, 3.123, 23.002], [4.022, 7.382, 19.029], [0.675, 5.091, 16.996], [2.049, 9.747, 20.398], [2.242, 5.783, 24.106], [5.742, 4.538, 22.519], [3.992, 1.683, 24.529], [3.994, 9.741, 24.478], [4.048, 2.341, 18.889], [7.492, 1.684, 24.526], [9.24, 9.783, 22.518], [2.591, 1.124, 19.76], [5.886, 9.836, 20.439], [9.244, 4.532, 22.516], [0.493, 1.681, 24.532], [0.626, 5.824, 19.81], [0.572, 7.124, 17.885], [3.874, 6.032, 20.507], [9.242, 5.786, 24.1], [9.295, 2.971, 19.068], [0.494, 8.369, 23.0], [2.245, 4.532, 22.521], [6.42, 3.912, 14.519], [9.166, 5.145, 16.323], [4.278, 3.746, 17.042], [7.763, 10.256, 16.784], [1.032, 0.385, 14.72], [2.487, 4.538, 16.568], [1.34, 8.354, 16.246], [6.053, 3.355, 16.28], [4.012, 3.434, 20.76], [2.923, 7.578, 13.98], [7.317, 4.644, 16.768], [5.757, 6.168, 18.787], [1.786, 2.9, 15.931], [7.007, 5.333, 13.323], [9.09, 0.427, 15.711], [6.114, 10.062, 15.805], [4.505, 0.481, 15.762], [7.732, 8.446, 17.121], [9.758, 6.906, 16.299], [8.382, 5.598, 14.532], [8.375, 0.21, 18.538], [0.484, 1.195, 17.528], [3.412, 9.992, 14.662], [1.762, 9.018, 14.592], [0.235, 4.351, 10.788], [0.209, 1.688, 15.791], [9.654, 3.315, 15.688], [2.961, 5.204, 14.873]]}, "structure_after_r2SCAN": {"cell_angstrom": [10.5, 10.5, 30.0], "elements": "O O O O Si O O Si O Si O Si O O O O O Si Si O O Si Si Si O Si O O O Si O O O Si Si O O O Si O Si O O Si O Si O O Si O O O O O Si O O O O O O Si O Si Si O O O Si O O Si O O Hf O O O O O Hf O Hf Hf O O O Hf Hf O Hf Hf O O Hf Hf O O O O O O O O O Hf O O Hf Hf O O O O O O O Hf O O O Hf Hf Hf O Hf Hf O O O Hf O O O Hf O O O Hf O Hf O Hf O O Ta O Ta O Ta O Ta O O O O O Ta O O Ta O O O O O O Ta O Ta O O", "tags": "1110101011001110101010100111111101010000011100000000000110011100111100011122121222121121222221111111221212212122121121211121112222122112211121221111111111111111111111111111", "positions_angstrom": [[2.97, 5.758, 11.93], [7.606, 8.211, 9.91], [9.773, 2.454, 12.226], [5.884, 2.443, 5.739], [0.569, 2.902, 11.326], [0.564, 1.267, 5.654], [7.161, 1.589, 12.245], [8.22, 1.629, 8.54], [8.939, 6.0, 9.484], [3.925, 5.261, 10.704], [4.979, 0.571, 7.505], [3.121, 4.092, 7.922], [6.317, 9.658, 11.851], [0.484, 8.91, 10.182], [5.248, 6.078, 13.074], [8.508, 2.124, 5.5], [8.952, 9.256, 11.855], [9.2, 8.319, 6.117], [1.46, 8.007, 9.233], [8.0, 7.351, 5.511], [5.736, 0.973, 10.053], [5.835, 0.018, 8.758], [7.516, 8.582, 11.504], [1.862, 1.843, 9.017], [3.276, 1.653, 5.871], [4.383, 7.75, 9.309], [8.388, 2.184, 10.044], [3.19, 4.899, 9.318], [7.379, 7.208, 12.315], [3.677, 6.238, 13.334], [7.696, 4.123, 11.904], [1.014, 6.461, 9.422], [7.012, 6.582, 7.788], [10.318, 5.887, 10.343], [3.934, 6.487, 6.409], [2.945, 8.258, 9.846], [9.583, 1.3, 7.736], [5.411, 6.386, 5.715], [4.66, 1.943, 6.689], [0.157, 7.94, 5.467], [6.974, 6.236, 6.186], [0.812, 8.866, 12.896], [3.189, 1.815, 9.942], [8.25, 2.602, 11.603], [1.915, 0.639, 7.925], [9.534, 1.0, 6.133], [1.792, 3.168, 8.054], [2.84, 7.321, 5.55], [8.152, 7.243, 8.748], [7.395, 0.229, 8.351], [2.162, 9.77, 5.664], [4.149, 7.168, 7.851], [7.429, 4.682, 5.868], [3.195, 5.057, 6.634], [1.643, 8.293, 6.047], [4.487, 1.332, 12.195], [4.904, 6.531, 10.284], [9.048, 9.944, 5.866], [7.467, 2.858, 7.781], [10.182, 6.875, 11.629], [4.465, 3.794, 11.238], [5.922, 0.735, 11.632], [4.41, 3.12, 7.778], [1.981, 0.748, 6.28], [3.554, 2.435, 11.4], [0.634, 1.887, 10.056], [5.337, 9.04, 9.134], [2.058, 2.801, 12.04], [7.337, 3.072, 6.173], [9.196, 7.953, 7.72], [1.437, 8.235, 7.644], [10.377, 8.498, 11.654], [4.312, 0.929, 16.988], [0.903, 8.7, 20.509], [2.678, 0.634, 23.619], [0.926, 7.032, 24.043], [5.629, 2.145, 14.745], [2.682, 9.88, 22.034], [6.352, 3.465, 18.344], [6.179, 9.888, 22.031], [9.677, 0.635, 23.617], [6.179, 7.361, 22.232], [9.667, 9.752, 19.876], [6.178, 0.638, 23.615], [8.037, 5.951, 20.015], [0.668, 0.576, 19.871], [6.178, 2.111, 22.225], [7.861, 2.017, 18.875], [7.93, 8.474, 22.515], [7.929, 4.592, 23.988], [6.178, 5.887, 23.62], [0.93, 3.22, 22.517], [4.43, 4.591, 23.991], [1.029, 3.556, 20.397], [7.932, 7.388, 18.401], [1.097, 2.169, 18.829], [6.108, 8.723, 18.368], [9.39, 5.836, 17.888], [2.636, 8.455, 18.446], [2.6, 3.535, 18.271], [0.929, 4.59, 23.988], [9.679, 7.356, 22.222], [8.05, 0.626, 20.34], [7.932, 7.034, 24.042], [7.921, 8.562, 20.241], [7.929, 3.224, 22.514], [2.679, 7.353, 22.229], [9.955, 8.261, 18.492], [4.427, 8.472, 22.519], [9.718, 4.805, 19.747], [7.929, 9.842, 23.99], [0.927, 9.84, 23.985], [7.865, 3.466, 20.385], [2.679, 2.103, 22.227], [5.88, 1.141, 19.191], [4.416, 8.934, 20.328], [4.426, 7.033, 24.047], [6.256, 4.881, 19.869], [9.68, 2.106, 22.227], [7.317, 1.724, 16.746], [3.196, 6.02, 17.731], [2.68, 4.934, 19.845], [4.428, 3.224, 22.516], [4.457, 7.443, 18.652], [1.042, 5.113, 16.659], [2.471, 9.803, 19.925], [2.678, 5.884, 23.62], [6.178, 4.639, 22.033], [4.428, 1.783, 24.043], [4.43, 9.842, 23.992], [4.426, 2.356, 18.484], [7.928, 1.785, 24.04], [9.676, 9.884, 22.032], [2.983, 1.169, 19.292], [6.322, 9.917, 19.977], [9.68, 4.633, 22.031], [0.928, 1.781, 24.046], [0.986, 5.933, 19.428], [0.887, 7.19, 17.498], [4.368, 6.127, 20.15], [9.678, 5.886, 23.614], [9.699, 3.062, 18.617], [0.93, 8.47, 22.514], [2.681, 4.632, 22.036], [6.382, 4.45, 14.553], [9.599, 5.192, 15.873], [4.601, 3.724, 16.732], [8.178, 10.297, 16.335], [1.452, 0.567, 14.223], [2.817, 4.518, 16.274], [1.671, 8.561, 15.961], [6.422, 3.403, 16.108], [4.444, 3.538, 20.248], [3.147, 7.708, 13.659], [7.939, 4.438, 16.496], [6.171, 6.22, 18.292], [2.208, 2.928, 15.526], [7.128, 5.482, 13.129], [9.474, 0.504, 15.235], [6.507, 10.011, 15.384], [4.974, 0.54, 15.336], [8.177, 8.478, 16.658], [10.239, 6.956, 15.826], [8.632, 5.641, 14.23], [8.826, 0.222, 18.095], [0.821, 1.304, 17.061], [3.78, 10.084, 14.321], [2.072, 9.159, 14.292], [0.205, 4.395, 10.812], [0.566, 1.777, 15.308], [10.137, 3.443, 15.112], [3.248, 5.368, 14.664]]}, "run_times": ["melt and quench of 2 cells with the learned potential PET-MAD, 64 runs (172 atoms): 2,169 to 5,211 s each on 4 vCPUs (AMD EPYC, Intel Xeon).", "r²SCAN relaxation, 128 runs (172 atoms): 123 to 933 s each on 16 vCPUs (AMD EPYC, Intel Xeon).", "HSE06 single point, 4 runs (172 atoms): 501 to 856 s each on 16 vCPUs (AMD EPYC, Intel Xeon)."]}